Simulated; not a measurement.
{"formula": "LaCuO3", "space_group": "Ama2", "property": "infrared spectrum", "method": {"name": "r²SCAN, from the harmonic vibrations at Γ and the Born charges", "program": "dft", "known_error": "In our tests of r²SCAN on 200 measured infrared and Raman lines of 41 crystals, half of the frequencies were within 1.6% and nine in ten within 7%, soft ones worst, but no intensity was compared with a measurement."}, "notes": ["By symmetry, the optical modes are 6A2, seen in Raman spectra alone; and 7A1 + 6B1 + 8B2, seen in both Raman and infrared spectra.", "Only a few kinds of bond are examined in naming a mode's motion, so it may also stretch others.", "The lines are at their harmonic, transverse frequencies. Stability away from Γ wasn't calculated. Intensities are areas, averaged over directions and for a mole of the formula as it's written. A relative one has the largest as 100, and is null where symmetry forbids the line. Brackets give the direction of the field that is absorbed. Only the main shares of the kinetic energy are given.", "The remaining notes are on the crystal's structure and ground state.", "In our tests on oxides and fluorides of Cu or Ag that is beyond divalent, the gap in r²SCAN was typically 45 to 65% narrower than HSE06's, which may itself be too wide."], "values": {"infrared_active_lines": 21, "strongest_line_cm-1": 581, "its_intensity_km_per_mol": 965, "total_intensity_km_per_mol": 2921, "highest_polar_longitudinal_frequency_cm-1": 678, "lines": [{"frequency_cm-1": 110, "symmetry": "B2 (∥ b)", "relative_intensity": 0, "raman_active": true, "kinetic_energy": "La 92%"}, {"frequency_cm-1": 127, "symmetry": "A1 (∥ c)", "relative_intensity": 3, "raman_active": true, "kinetic_energy": "La 68%, Cu 21%"}, {"frequency_cm-1": 131, "symmetry": "A2", "relative_intensity": null, "raman_active": true, "kinetic_energy": "La 63%, O 20%, Cu 18%"}, {"frequency_cm-1": 153, "symmetry": "A1 (∥ c)", "relative_intensity": 11, "raman_active": true, "kinetic_energy": "La 64%, Cu 29%"}, {"frequency_cm-1": 179, "symmetry": "B1 (∥ a)", "relative_intensity": 18, "raman_active": true, "kinetic_energy": "La 40%, Cu 37%, O 23%"}, {"frequency_cm-1": 180, "symmetry": "B2 (∥ b)", "relative_intensity": 9, "raman_active": true, "kinetic_energy": "Cu 69%, La 25%"}, {"frequency_cm-1": 195, "symmetry": "B2 (∥ b)", "relative_intensity": 16, "raman_active": true, "kinetic_energy": "Cu 51%, La 25%, O 24%"}, {"frequency_cm-1": 197, "symmetry": "A2", "relative_intensity": null, "raman_active": true, "kinetic_energy": "O 55%, La 34%"}, {"frequency_cm-1": 217, "symmetry": "A1 (∥ c)", "relative_intensity": 2, "raman_active": true, "kinetic_energy": "Cu 53%, O 39%"}, {"frequency_cm-1": 248, "symmetry": "B1 (∥ a)", "relative_intensity": 9, "raman_active": true, "kinetic_energy": "O 96%"}, {"frequency_cm-1": 260, "symmetry": "A2", "relative_intensity": null, "raman_active": true, "kinetic_energy": "O 92%"}, {"frequency_cm-1": 281, "symmetry": "B1 (∥ a)", "relative_intensity": 0, "raman_active": true, "kinetic_energy": "O 98%"}, {"frequency_cm-1": 305, "symmetry": "A1 (∥ c)", "relative_intensity": 38, "raman_active": true, "kinetic_energy": "O 72%, Cu 24%"}, {"frequency_cm-1": 316, "symmetry": "B2 (∥ b)", "relative_intensity": 9, "raman_active": true, "kinetic_energy": "O 89%"}, {"frequency_cm-1": 353, "symmetry": "A2", "relative_intensity": null, "raman_active": true, "kinetic_energy": "O 58%, Cu 41%"}, {"frequency_cm-1": 395, "symmetry": "A2", "relative_intensity": null, "raman_active": true, "kinetic_energy": "O 99%"}, {"frequency_cm-1": 414, "symmetry": "B2 (∥ b)", "relative_intensity": 24, "raman_active": true, "kinetic_energy": "O 84%, Cu 15%"}, {"frequency_cm-1": 424, "symmetry": "B1 (∥ a)", "relative_intensity": 7, "raman_active": true, "kinetic_energy": "O 90%"}, {"frequency_cm-1": 444, "symmetry": "A1 (∥ c)", "relative_intensity": 0, "raman_active": true, "kinetic_energy": "O 92%"}, {"frequency_cm-1": 471, "symmetry": "A1 (∥ c)", "relative_intensity": 7, "raman_active": true, "kinetic_energy": "O 75%, Cu 25%"}, {"frequency_cm-1": 512, "symmetry": "B1 (∥ a)", "relative_intensity": 0, "raman_active": true, "kinetic_energy": "O 99%", "motion": "stretches Cu–O"}, {"frequency_cm-1": 513, "symmetry": "B2 (∥ b)", "relative_intensity": 4, "raman_active": true, "kinetic_energy": "O 97%"}, {"frequency_cm-1": 581, "symmetry": "B1 (∥ a)", "relative_intensity": 100, "raman_active": true, "kinetic_energy": "O 74%, Cu 26%", "motion": "stretches Cu–O"}, {"frequency_cm-1": 593, "symmetry": "A2", "relative_intensity": null, "raman_active": true, "kinetic_energy": "O 77%, Cu 23%", "motion": "stretches Cu–O"}, {"frequency_cm-1": 609, "symmetry": "B2 (∥ b)", "relative_intensity": 9, "raman_active": true, "kinetic_energy": "O 90%", "motion": "stretches Cu–O"}, {"frequency_cm-1": 637, "symmetry": "B2 (∥ b)", "relative_intensity": 25, "raman_active": true, "kinetic_energy": "O 89%", "motion": "stretches Cu–O"}, {"frequency_cm-1": 663, "symmetry": "A1 (∥ c)", "relative_intensity": 10, "raman_active": true, "kinetic_energy": "O 85%", "motion": "stretches Cu–O"}]}, "structure": {"cell": {"a": 5.423, "b": 12.742, "c": 4.024}, "sites": [["La", "4b", 0.25, 0.1642, 0], ["Cu", "4b", 0.25, 0.4239, 0.1439], ["O", "4a", 0, 0, 0.8568], ["O", "8c", 0.0178, 0.3345, 0.9909]], "relaxed_in": "r²SCAN", "starting_structure": "a calculated one from the Alexandria database"}, "ground_state": {"method": "r²SCAN", "program": "dft", "energy_above_hull_meV_per_atom": 23, "magnetic_order": "none"}, "notes_on_the_results": {"notes": ["The Born charges, as means over directions and each element's atoms, are 4.36 for La, 1.54 for Cu and −1.97 for O. A line's dipole needn't follow from the mean Born charges, since their principal values run from 0.16 to 2.64 for Cu and from −2.92 to −1.00 for O.", "The remaining notes are on the crystal's structure and ground state.", "The crystal lies 23 meV per atom above another structure of this formula, a measured one (COD 1551940) in space group R-3c."]}, "run_times": {"this_property": ["r²SCAN DFPT Γ-point phonons, permittivity and Born charges with their ground state (10 atoms, 162 k-points, further k-points of its own for the field's response): 39 s on 16 vCPUs (AMD EPYC)."]}}